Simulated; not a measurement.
{"formula": "BaCu2Te2", "space_group": "Pnma", "property": "spin–orbit splittings at the band edges", "method": {"name": "r²SCAN with spin–orbit coupling", "program": "dft", "known_error": "In our tests on 11 semiconductors with no atom heavier than tellurium, r²SCAN's split-off energies were typically 5% under the measured ones (in Carrier and Wei, arXiv:cond-mat/0403409), while its gaps are usually too narrow, and its spin splittings have had only one test against measurement (Sakano et al., arXiv:1205.3005)."}, "notes": ["The bands, and so the gap, were made self-consistent with spin–orbit coupling, with no atom moved.", "The crystal has an inversion, which with time reversal keeps every level twofold, so no band's spins are split.", "Coordinates of k are in the reciprocal axes of the conventional cell.", "The remaining notes are on the crystal's structure and ground state.", "r²SCAN+rVV10 puts Cu's and Ag's filled d levels too high, so such a compound's gap is typically 0.6 to 1.1 eV too narrow, and can close.", "With spin–orbit coupling a gap in r²SCAN+rVV10 is usually too narrow, so it needn't be nearer the real one than the gap without."], "caution": "Some of these results are doubtful; see the notes after them.", "structure": {"cell": {"a": 10.025, "b": 4.42, "c": 11.434}, "sites": [["Ba", "4c", 0.242, 0.25, 0.1772], ["Cu", "4c", 0.0542, 0.25, 0.887], ["Cu", "4c", 0.0749, 0.25, 0.4558], ["Te", "4c", 0.3401, 0.25, 0.4613], ["Te", "4c", 0.4765, 0.25, 0.8307]], "relaxed_in": "r²SCAN+rVV10", "starting_structure": "a calculated one from the Materials Project"}, "values": {"r²SCAN_gap_without_the_coupling_eV": 0.77, "r²SCAN_gap_with_the_coupling_eV": 0.66, "valence_top_at": "Γ", "conduction_bottom_at": "near k = (0, 0, 0.25)", "valence_spin_splitting_meV": 0, "valence_spin_splitting_coefficient_α_eV_Å": 0, "conduction_spin_splitting_meV": 0, "conduction_spin_splitting_coefficient_α_eV_Å": 0}, "ground_state": {"method": "r²SCAN+rVV10", "program": "dft", "energy_above_hull_meV_per_atom": 16, "magnetic_order": "none"}, "notes_on_the_results": {"notes": ["Without the coupling, the valence edge at Γ has three levels within 286 meV. With it, the second pair of levels there lies 213 meV lower than the first, and the third 611 meV lower. The closest fit to one threefold level has a split-off energy of 463 meV. That doesn't count as a value, since without the coupling another level lies only 243 meV beyond them, and may be among those pairs.", "Without the coupling, the conduction edge isn't a threefold level that lies clear of the other bands, so it gets no split-off energy.", "The remaining notes are on the crystal's structure and ground state.", "Learned potentials relaxed some other structures of this formula and put them higher, and DFT didn't calculate them, so one may still be lower.", "The ground state's band edges weren't searched for again with spin–orbit coupling, so its gap with that may be too wide."]}, "run_times": {"this_property": ["r²SCAN single point, 2 runs (20 atoms): 19 s (20 k-points) and 25 s (84 k-points) on 4 vCPUs (Intel Xeon).", "r²SCAN single point with band energies (20 atoms, 63 k-points, bands at 77 k-points): 19 s on 16 vCPUs (AMD EPYC).", "r²SCAN single point with band energies (20 atoms, 63 k-points, bands at 4 k-points): 35 s on 4 vCPUs (Intel Xeon 6975P-C).", "r²SCAN+SOC single point with band energies (20 atoms, 36 k-points, with a search for the band edges over many further k-points): 43 s on 16 vCPUs (AMD EPYC).", "Together these used 22 vCPU-minutes."]}}